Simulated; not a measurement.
{"film": "amorphous In–Ga–Zn oxide (In:Ga:Zn = 3:1:2)", "defect": "one added H", "method": "Plane-wave PAW DFT in VASP 6.6.1, with the potentials In_d, Ga_d_GW, Zn, O and H, at 450 eV, in a periodic amorphous cell of about 72 metal atoms, made self-consistent at the one k-point (¼, ¼, ¼). Each run begins with a rough one in PBEsol, which in a charged cell gives a BRMIX warning, as it starts from neutral atoms. Every run is a single point at a structure that r²SCAN relaxed in our DFT code, in a cell that a learned potential had quenched. A defect's structure is a minimum from a search about one site. It needn't be the lowest there, nor its charge the stable one. The cell has one defect for about 100 O, and a uniform background cancels any charge. Its O are matched to the perfect film's by the least movement, which also names any vacant site, and a distance from the defect is from the nearest of that site and its H. r²SCAN and LAK are meta-GGAs, and HSE06 is a screened hybrid. A shift is a core electron's binding energy, as XPS sees it, less its element's mean in the perfect cell. An initial-state shift has no hole, and is that of the depth of r²SCAN's 1s level, for the metals too. A shift with the hole comes from the cost in total energy of taking an electron from one atom's O 1s, In 3d, Ga 2p or Zn 2p shell and out of the cell, while the valence electrons relax, without spin, and the atoms and the other core electrons are held. That cost less the 1s level's depth is set against its mean over eight O, or two atoms of that metal, drawn at random from the perfect cell, and the difference is added to the initial-state shift. A defect's cell is aligned with the perfect one on the levels of the half of the atoms that lie furthest from the defect. The atoms described are any hydroxyl's O, the nearest metal to any H on metal and, where electrons are trapped, the nearby metal or pair of metals whose spheres gain most s electrons in r²SCAN. Beside an H, those must also match the metals that hold the electrons in our DFT code. If that leaves no O or no metal, the most changed one is added, which is that within 4 Å whose 1s level the defect moves most, up or down. In, Ga and Zn count as bonded to O within 2.65, 2.35 and 2.5 Å, and to H within 2.45, 2.2 and 2.25, and H to O within 1.3.", "film's_making": "The film is modelled by 7 cubic, periodic and stoichiometric cells of 168 atoms, with no surface and no hydrogen of their own. A learned potential cooled each from a melt, at 10 K/ps from 1,900 to 700 K, at no pressure. 1 more of this film's cells was dropped for beginning to crystallise. r²SCAN relaxed the cells to zero pressure, though a cube keeps a shear stress of about 1 GPa, and aged them: it put a vacancy (neutral, and +2) or a proton at each O, or a hydride beside each metal atom, relaxed, undid that and relaxed again, and kept any form that was over 0.04 eV lower with no O–O or metal–metal bond. A wider search can still find lower ones. A sputtered or ALD film isn't made so, and its structure may differ.", "known_errors": "An initial-state shift can have the wrong sign beside a defect: in our first 450 or so defects, r²SCAN's hole added 0.4 to 1.0 eV at a hydroxyl, and took 0.3 to 1.0 eV from a metal with trapped electrons, 0.2 ± 0.1 from a hydride's metal and 0.1 ± 0.2 from an O beside a vacancy. Beside a charged defect that was alone, with no free carriers, the shifts would be roughly 0.2 eV higher for each positive charge and lower for each negative one, which can be 100% of them, and that isn't added. The few drawn atoms leave the zero of the shifts with a hole unsure by about 0.04 eV, or 8% of a shift of 0.5 eV. In five defects' cells, a cutoff of 600 eV or four k-points moved r²SCAN's shifts by at most 0.01 eV, or 2% of their mean size. Between gases, such shifts were within about 5% of those of PySCF with all electrons, though each metal had only two or three gases. No larger cell was tried, and no second code has repeated a film.", "lab_check": "Against hydroxyls' measured O 1s shifts in eight crystalline hydroxides and oxyhydroxides, r²SCAN's were 14% (0.16 eV) off on average, mostly too small, which passes our bar of 25%. LAK's and HSE06's were 12% off. In amorphous InGaZnO₄, ZnGa₂O₄ and ZnAl₂O₄, seven separations of O 1s from a metal's line, less the same in that metal's own oxide, were 92% (0.23 eV) off in r²SCAN, which misses that bar, though the sources themselves scatter by 0.1 to 0.3 eV. The shifts of metal–metal bonds in GaSe and InSe had the right sign and were 33% too small, but are too few for a test. No shift at a vacancy or a hydride was checked.", "series": "XPS shifts: added H atoms in amorphous In–Ga–Zn oxide (In:Ga:Zn = 3:1:2)", "cell": {"name": "cell 6, site 94", "atoms_with_no_defect": "In36 Ga12 Zn24 O96", "side_Å": 12.86, "film's_density_g/cm³": 6.19}, "charge": "+1", "hydrogen_is": "a hydroxyl", "atoms_within_4_Å_of_the_defect_or_described_below,_by_their_numbers_in_this_cell,_xyz_in_Å": "H 168: 0.00 0.00 0.00; O 113: -0.40 -0.59 -0.67; O 80: 1.11 1.12 1.46; Zn 52: 0.03 -2.41 0.31; In 24: -2.05 0.68 -1.28; O 111: -0.59 2.32 -0.91; O 138: 2.55 0.11 -0.92; Zn 54: 1.31 1.88 -1.50; Ga 41: 2.63 0.28 0.89; In 13: 1.25 -1.03 -2.27; O 132: 0.26 -1.89 2.10; Zn 68: -0.13 1.32 2.95; O 151: 1.66 -2.70 -0.69; O 94: -2.60 -1.07 1.79; O 128: 1.13 0.97 -3.18; O 155: -3.15 1.51 0.38; Zn 69: -3.11 -1.97 0.09; O 137: 3.07 -1.32 1.64; Ga 46: -1.24 -1.67 3.09; O 98: -1.69 -3.36 -0.05; In 17: 1.58 3.18 1.52; O 96: 2.38 3.08 -0.42; O 116: -1.81 1.36 -3.22; In 14: -2.02 3.34 0.58; O 135: -1.67 2.59 2.49; O 140: -1.40 0.18 3.73", "atoms": [{"line": "O 1s of atom 113", "is": "a hydroxyl's O", "neighbours_(and_how_many_O_each_metal_has)": "Zn at 2.11 Å (4 O), In at 2.17 Å (5 O), In at 2.34 Å (6 O); H at 0.980 Å", "from_the_defect_Å": 0.98, "in_the_perfect_film": "Zn at 1.92 Å (4 O), In at 2.03 Å (5 O), In at 2.11 Å (6 O)", "moved_from_there_Å": 0.34, "initial-state_shift_in_r²SCAN_eV": 1.34, "of_which_the_change_from_the_perfect_film_eV": 1.85, "shift_with_the_hole_eV": {"r²SCAN": 2.01, "LAK": 2.17, "HSE06": 2.05}}, {"line": "Zn 2p of atom 52", "is": "the most changed metal within 4 Å", "neighbours": "O at 1.88, 1.93, 1.99 and 2.11 Å; nearest metal Ga at 3.14 Å", "from_the_defect_Å": 2.43, "in_the_perfect_film": "O at 1.88, 1.92, 1.99 and 2.10 Å; nearest metal In at 3.04 Å", "moved_from_there_Å": 0.24, "initial-state_shift_in_r²SCAN_eV": 0.34, "of_which_the_change_from_the_perfect_film_eV": 0.54, "shift_with_the_hole_eV": {"r²SCAN": 0.41, "LAK": 0.45, "HSE06": 0.44}}], "other_atoms_within_4_Å": {"columns": "the atom (and its neighbours), its distance from the defect in Å, its initial-state shift in r²SCAN, and the change in that from the perfect film, in eV", "rows": ["O 80 (InGaZn) 2.15 0.40 0.25", "In 24 (5 O) 2.51 0.45 0.46", "O 111 (In3Zn) 2.56 -0.16 0.07", "O 138 (In2GaZn) 2.71 -0.07 0.10", "Zn 54 (4 O) 2.74 0.33 0.20", "Ga 41 (4 O) 2.79 0.09 0.13", "In 13 (6 O) 2.79 -0.13 0.36", "O 132 (GaZn2) 2.83 -0.16 0.10", "Zn 68 (4 O) 3.24 0.39 0.04", "O 151 (In3Zn) 3.24 0.35 0.30", "O 94 (In2GaZn) 3.33 -0.20 0.02", "O 128 (InZn3) 3.51 -0.37 0.15", "O 155 (In4) 3.52 0.02 0.05", "Zn 69 (4 O) 3.68 0.32 0.06", "O 137 (In2GaZn) 3.72 0.27 0.08", "Ga 46 (5 O) 3.73 -0.28 0.01", "O 98 (InGaZn2) 3.76 0.98 0.23", "In 17 (5 O) 3.87 0.15 0.09", "O 96 (In2Zn2) 3.91 0.48 0.08", "O 116 (In3Zn) 3.94 -0.04 0.16", "In 14 (6 O) 3.95 0.10 0.04", "O 135 (In3Zn) 3.96 -0.15 0.01", "O 140 (In2GaZn) 3.99 0.12 -0.01"]}, "initial-state_shifts_in_r²SCAN_of_the_cell's_95_O_other_than_a_hydroxyl's": {"mean_change_from_the_perfect_film_of_the_14_within_4_Å_eV": 0.11, "greatest_eV": {"here": 0.98, "at_the_same_sites_in_the_perfect_film": 1.0}, "number_over_+0.8_eV": {"here": 5, "at_the_same_sites_in_the_perfect_film": 3}}, "rough_addition_to_the_shifts_beside_the_defect_if_it_were_alone,_with_no_background_or_free_carriers,_as_a_point_charge_in_the_film's_calculated_static_permittivity_eV": 0.19, "mean_seconds_for_one_hole_on_16_vCPUs,_with_the_last_two_starting_from_r²SCAN's_orbitals": {"the start in PBEsol": 222, "r²SCAN": 379, "LAK": 550, "HSE06": 2494}, "run_times": ["r²SCAN ground state, with core levels and field gradients, in VASP, 2 runs (168 to 169 atoms): 481 to 914 s each on 16 vCPUs (AMD EPYC, Intel Xeon).", "single points with a core hole in r²SCAN, then LAK, then HSE06, in VASP, 2 runs (169 atoms): 2,542 to 4,750 s each on 16 vCPUs (AMD EPYC, Intel Xeon).", "LAK ground state, with core levels and field gradients, in VASP (169 atoms): 921 s on 16 vCPUs (AMD EPYC).", "HSE06 ground state, with core levels and field gradients, in VASP (169 atoms): 3,102 s on 16 vCPUs (Intel Xeon)."]}